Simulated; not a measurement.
{"film": "amorphous In–Zn oxide (In:Zn = 5:1)", "defect": "an oxygen vacancy", "method": "Plane-wave PAW DFT in VASP 6.6.1, with the potentials In_d, Ga_d_GW, Zn, O and H, at 450 eV, in a periodic amorphous cell of about 72 metal atoms, made self-consistent at the one k-point (¼, ¼, ¼). Each run begins with a rough one in PBEsol, which in a charged cell gives a BRMIX warning, as it starts from neutral atoms. Every run is a single point at a structure that r²SCAN relaxed in our DFT code, in a cell that a learned potential had quenched. A defect's structure is a minimum from a search about one site. It needn't be the lowest there, nor its charge the stable one. The cell has one defect for about 100 O, and a uniform background cancels any charge. Its O are matched to the perfect film's by the least movement, which also names any vacant site, and a distance from the defect is from the nearest of that site and its H. r²SCAN and LAK are meta-GGAs, and HSE06 is a screened hybrid. A quadrupole coupling, as NMR sees it, is C_Q = eQV_zz/h, where V_zz is the largest principal value in size of the electric field gradient at the nucleus, with the atoms at rest and no spin. η is that tensor's asymmetry, from 0 to 1, and near 1 the sign of C_Q means little. Q is 2.85783 for ²H, −25.58 for ¹⁷O, 772 for ¹¹⁵In, 107 for ⁷¹Ga and 122 for ⁶⁷Zn, in mb (Pyykkö, Mol. Phys. 116, 1328, 2018), the last good to 8%. The cores are frozen, so their polarisation is left out. The atoms described are any H, any hydroxyl's O, the nearest metal to any H on metal and, where electrons are trapped, the nearby metal or pair of metals whose spheres gain most s electrons in r²SCAN. Beside an H, those must also match the metals that hold the electrons in our DFT code. If that leaves no O or no metal, the most changed one is added, which is that within 4 Å whose 1s level the defect moves most, up or down. In, Ga and Zn count as bonded to O within 2.65, 2.35 and 2.5 Å, and to H within 2.45, 2.2 and 2.25, and H to O within 1.3.", "film's_making": "The film is modelled by 7 cubic, periodic and stoichiometric cells of 174 atoms, with no surface and no hydrogen of their own. A learned potential cooled each from a melt, at 30 K/ps from 1,900 to 700 K, at no pressure. Most compositions were cooled more slowly, but those like this one then tend to crystallise. 1 more of this film's cells was dropped for beginning to crystallise. r²SCAN relaxed the cells to zero pressure, though a cube keeps a shear stress of about 1 GPa, and aged them: it put a vacancy (neutral, and +2) or a proton at each O, or a hydride beside each metal atom, relaxed, undid that and relaxed again, and kept any form that was over 0.04 eV lower with no O–O or metal–metal bond. A wider search can still find lower ones. A sputtered or ALD film isn't made so, and its structure may differ.", "known_errors": "Against PySCF's r²SCAN with all electrons in 11 small molecules, the gradients at In, Ga and Zn were on average 10 to 12% too small with the usual potentials, and 2 to 4% with semicore ones, which free the next s and p shells. With either they were about 4% too small at O, and 3% too large at H. In four cells of amorphous InGaZnO₄, semicore potentials raised In's by 10%, Ga's by 9% and Zn's by 4%. No value here is corrected for that. In five defects' cells with the usual potentials, a cutoff of 600 eV or four k-points moved an element's in r²SCAN by under 1% on average. No larger cell was tried, and no second code has repeated a film.", "lab_check": "Against seven measured couplings of Zn, Ga and O in crystalline oxides and hydroxides, r²SCAN's median miss was 20%, which misses our bar of 15%, LAK's 20% and HSE06's 18%. r²SCAN's were 20 to 26% too small at three Ga, 43% at the one Zn, and up to 17% too large at three O. With semicore potentials, which we tried afterwards, its median miss was 18%. We found none at In or H, or in a film.", "series": "Quadrupole couplings: oxygen vacancies in amorphous In–Zn oxide (In:Zn = 5:1)", "cell": {"name": "cell 1, site 108", "atoms_with_no_defect": "In60 Zn12 O102", "side_Å": 13.3, "film's_density_g/cm³": 6.63}, "charge": "+2", "metals_about_the_vacant_site_in_the_perfect_film": "In4", "atoms_within_4_Å_of_the_defect_or_described_below,_by_their_numbers_in_this_cell,_xyz_in_Å": "the vacant site: 0.00 0.00 0.00; O 95: 0.49 -0.84 -1.47; In 8: -0.73 1.07 -1.90; In 32: 1.34 2.05 0.49; In 56: 2.16 -1.37 -0.46; In 33: -0.91 -1.95 1.57; O 75: 1.17 -1.90 1.53; O 102: 2.73 0.39 0.63; O 119: 1.18 2.02 -1.72; O 144: -2.37 1.57 -0.63; O 106: 1.01 1.28 2.55; O 121: -2.29 -2.22 -0.01; Zn 70: 2.14 -0.38 2.41; O 149: -1.71 -0.51 -2.93; O 135: -1.23 -0.71 3.21; O 151: -0.21 3.51 0.48; In 18: -2.13 2.86 1.03; In 22: 0.13 -1.70 -3.36; O 142: -2.02 1.75 2.76", "about_this_form": ["A wider search in r²SCAN has since found a lower form at this site and charge.", "The perfect film here is a lower form of the cell, to which the search for this defect led."], "nuclei": [{"nucleus": "¹⁷O of atom 149", "is": "the most changed O within 4 Å", "neighbours_(and_how_many_O_each_metal_has)": "In at 2.08 Å (5 O), In at 2.12 Å (5 O), In at 2.24 Å (6 O), In at 2.27 Å (6 O)", "from_the_defect_Å": 3.43, "in_the_perfect_film": "In at 2.13 Å (5 O), In at 2.14 Å (5 O), In at 2.25 Å (6 O), In at 2.37 Å (6 O)", "moved_from_there_Å": 0.27, "in_the_perfect_film_in_r²SCAN": {"C_Q_MHz": 2.61, "η": 0.53}, "C_Q_MHz": {"r²SCAN": 3.76, "LAK": 3.62, "HSE06": 3.87}, "η": {"r²SCAN": 0.8, "LAK": 0.78, "HSE06": 0.83}}, {"nucleus": "¹¹⁵In of atom 56", "is": "the most changed metal within 4 Å", "neighbours": "O at 2.02, 2.08, 2.13, 2.14 and 2.28 Å; nearest metal Zn at 3.03 Å", "from_the_defect_Å": 2.6, "in_the_perfect_film": "O at 2.01, 2.09, 2.16, 2.17 and 2.27 Å; nearest metal Zn at 2.91 Å", "moved_from_there_Å": 0.4, "in_the_perfect_film_in_r²SCAN": {"C_Q_MHz": -267, "η": 0.77}, "C_Q_MHz": {"r²SCAN": -207, "LAK": -205, "HSE06": -219}, "η": {"r²SCAN": 0.65, "LAK": 0.65, "HSE06": 0.64}}], "other_atoms_within_4_Å": {"columns": "the atom (and its neighbours), its distance from the defect in Å, C_Q in MHz in the perfect film in r²SCAN, the same here in r²SCAN, LAK and HSE06, and η here in r²SCAN", "rows": ["O 95 (In3) 1.76 5.34 5.81 5.39 6.11 0.33", "In 8 (5 O) 2.29 160 312 307 327 0.44", "In 32 (5 O, was 6 O) 2.50 137 -124 -123 -135 0.77", "In 33 (5 O) 2.67 252 311 306 329 0.36", "O 75 (In3Zn) 2.70 -1.22 -2.48 -2.28 -2.63 0.73", "O 102 (In3Zn) 2.83 -2.30 2.77 2.64 2.90 0.97", "O 119 (In3) 2.90 5.57 6.46 6.08 6.76 0.73", "O 144 (In3) 2.91 3.32 4.53 4.29 4.72 0.60", "O 106 (In2Zn2) 3.03 2.04 2.13 2.05 -2.32 0.97", "O 121 (In3) 3.19 5.83 6.21 5.81 6.51 0.62", "Zn 70 (4 O) 3.25 -17.8 17.7 18.1 18.1 0.90", "O 135 (In3) 3.51 5.54 6.09 5.72 6.37 0.49", "O 151 (In3Zn, was In2Zn) 3.54 3.73 3.93 3.63 4.16 0.78", "In 18 (5 O, was 6 O) 3.72 -127 -166 -164 -173 0.96", "In 22 (6 O) 3.77 185 170 168 179 0.95", "O 142 (In4) 3.84 -2.42 -3.16 -2.99 -3.30 0.25"]}, "run_times": ["r²SCAN ground state, with core levels and field gradients, in VASP, 2 runs (173 to 174 atoms): 356 to 604 s each on 16 vCPUs (AMD EPYC, Intel Xeon).", "LAK ground state, with core levels and field gradients, in VASP (173 atoms): 954 s on 16 vCPUs (Intel Xeon).", "HSE06 ground state, with core levels and field gradients, in VASP (173 atoms): 3,424 s on 16 vCPUs (AMD EPYC)."]}